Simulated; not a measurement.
{"formula": "NbSb", "space_group": "P2_13", "property": "Mössbauer parameters", "of": {"nucleus": "121Sb"}, "method": {"name": "r²SCAN", "program": "dft", "known_error": "In our tests its isomer shifts missed 16 measured ones by 0.5 mm/s on average, and its quadrupole couplings missed 83 measured ones of various elements, three of them Sb's, by 10% in the median."}, "notes": ["The parameters are for atoms at rest. Velocities are for the γ ray of 37.13 keV. The coupling is eQVzz, for the ground level's tabulated quadrupole moment Q of −543 mb (Stone, IAEA, INDC(NDS)-0833, 2021).", "The isomer shift is against InSb, from the density at the nucleus by a straight line that is fitted to the measured shifts of 16 sites. In our tests that line put InSb itself at +0.47 mm/s, and not at zero. How well it ranks similar crystals hasn't been tested.", "Spin–orbit coupling is left out, which can move the gradients at and beside Sb. In our tests it moved some heavy elements' by next to nothing, and Bi's in Bi₂Se₃ by over half."], "structure": {"cell": {"a": 5.438}, "sites": [["Nb", "4a", 0.1113, 0.1113, 0.1113], ["Sb", "4a", 0.4056, 0.4056, 0.4056]], "relaxed_in": "r²SCAN", "starting_structure": "a calculated one from the Alexandria database"}, "values": {"sites": {"Sb": {"isomer_shift_mm_per_s": 1.35, "quadrupole_coupling_mm_per_s": 3.82, "Vzz_1e21_V_per_m2": -8.71, "asymmetry": 0, "Vzz_axis": "along ⟨111⟩ (towards a neighbouring Nb)"}}}, "ground_state": {"method": "r²SCAN", "program": "dft", "energy_above_hull_meV_per_atom": 120, "magnetic_order": "none"}, "notes_on_the_results": {"notes": ["By Löwdin's projections, Sb's valence shell holds 1.48 s and 3.39 p electrons, of which the p orbital along the axis of Vzz holds 1.15 electrons, and the two across it 1.12 each on average. These counts move charge from anions to cations, so they compare only between sites with like neighbours, and to about 0.03 electron. In our tests an imbalance of under 0.2 electron followed the gradient poorly. In a few test crystals an s electron was worth about −19 mm/s of shift, and a p electron +1.", "The remaining notes are on the crystal's structure and ground state.", "Another structure of this formula, one from Alexandria in space group Cmcm, lies 51 meV per atom below the crystal."]}, "run_times": {"this_property": ["r²SCAN single point with electric field gradients (8 atoms, 2,662 k-points): 8 s on 16 vCPUs (AMD EPYC).", "r²SCAN single point with electric field gradients (8 atoms, 1,372 k-points): 16 s on 4 vCPUs (AMD EPYC).", "r²SCAN single point (8 atoms, 9×9×9 k-mesh): 14 s on 4 vCPUs (AMD EPYC).", "Together these used 4.1 vCPU-minutes."]}}